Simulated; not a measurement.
{"material": "amorphous Sc₀.₈Ho₀.₂O₁.₀₉N₀.₂₇ on monolayer WSe₂", "family": "amorphous insulators on monolayer channels", "design": {"channel": "WSe2", "host": "Sc", "guest": "Ho", "share": 0.2, "nitrogen": 0.2}, "what": "one periodic stack of amorphous Sc₀.₈Ho₀.₂O₁.₀₉N₀.₂₇ and monolayer WSe₂, with two interfaces", "formula": "Ho11Sc43W12H8N16O61Se24", "method": "A stack is periodic, with one perfect trigonal prismatic sheet of 12 formula units between the two faces of a film of the insulator. The film was melted and quenched alone by the learned potential PET-MAD, with every mass set to 25 u, and four hydrogens on each face, which extra anions balance (two H₂O in an oxide). Restraints kept it within 21 Å, the anions apart, and each hydrogen on an anion near its face. That potential, with D3's dispersion, laid the sheet on the film and set the stack's height. Then r²SCAN+rVV10 relaxed its atoms for up to about eight steps at Γ, and r²SCAN at one other k-point lined up the sheet and the film's middle by the potentials at their atoms. The insulator's edges are medians over 6 cells of the glass alone, which PET-MAD quenched and r²SCAN relaxed. They are from PBE0 with 1/ε∞ of exact exchange, in one snapshot of PET-MAD's zero-point and 300 K vibrations. The sheet is cut from the 2H crystal, as r²SCAN+rVV10 relaxes that. Its edges are the free sheet's in HSE06, each moved as spin–orbit coupling moves r²SCAN's. The code is our DFT code, but for the crystal, the spin–orbit shifts and the glass's ε∞, which are VASP's.", "check_against_measurements": {"summary": "This method failed its check, against 20 barriers for holes by photoemission on MoS₂ and WS₂ of one or more layers. A change of insulator was 1.31 eV off (root mean square), where 0.5 was allowed and predicting no change gives 1.28. The values were 1.0 eV off, and the worst, one each of TiO₂ and ZnO, 2.5 eV. Three changes of channel on silica were 0.95 eV off, against 0.57. Six conduction edges by internal photoemission were from 0.4 eV too low to 1.4 eV too high. These figures are from before hydrogen was tethered to the anions in the melt. The channel's gap, which the barrier for electrons subtracts, is unchecked, as are the density, the permittivity and the bonds.", "properties": {}}, "known_limit": "Where our DFT code holds a lanthanide's 4f shell in the core, it uses pslibrary's PAW files with an added f projector. That projector was set by agreement with VASP, so a repeat in VASP isn't wholly independent.", "caveats": ["The barriers rest on the dipoles of the film's faces, which the potential and the assumed amount of hydrogen set, and the standard errors leave that out. The potential feels no long-range field, and nothing keeps a film unpolarised. So a stack's barriers are for the film's middle, between faces whose own can differ by 2 eV. An insulator that is grown on a sheet may meet it quite differently, and its screening of the sheet's gap isn't included.", "A stack has a gap if r²SCAN gives it over 0.3 eV at its one k-point. The others are averaged in, and the mean is unsound if they are the majority.", "The learned potential treated Ho as Y. DFT has Ho with its 4f shell in the core, so the edges leave out any 4f levels.", "By our own rule, a cell is partly crystallised if its cations' strongest Bragg peak is over half a perfect crystal's. Glassy ones have 0.15 to 0.4 of it, and some lie between.", "The hybrid's gaps of these glasses can miss those of real films by about 2 eV either way. Silica's is 9.9 eV against a measured 8.9 (Afanas'ev and Stesmans, 2000).", "The quick quench leaves defects in some films, such as molecules of water, or silicon with under four anions."], "this_stack": {"electron_barrier_ev": 2.358, "hole_barrier_ev": 0.326, "r2scan_gap_at_one_k_point_ev": 1.169}, "mean_of_all_stacks": {"electron_barrier_ev": 2.282, "hole_barrier_ev": 0.401, "percent_with_a_gap": 100.0}, "partly_crystallised": false, "strongest_bragg_peak_of_the_cations": 0.345, "closest_pair_across_without_hydrogen": {"atoms": "Se–Sc", "angstrom": 2.66}, "hydrogens_on_no_anion": 0, "oxygens_with_two_or_more_hydrogens": 0, "quench_ps": 13.8, "structure_from_learned_potential": {"lattice_angstrom": [[11.424, 0.0, 0.0], [-5.712, 9.894, 0.0], [0.0, 0.0, 24.861]], "sites_fractional": [["W", 0.1423, 0.6612, 0.0801], ["Se", 0.8103, 0.3302, 0.0147], ["Se", 0.8079, 0.3275, 0.1471], ["W", 0.3081, 0.9947, 0.0806], ["Se", 0.9753, 0.6616, 0.0137], ["Se", 0.9764, 0.6633, 0.1472], ["W", 0.1418, 0.1621, 0.0804], ["Se", 0.8099, 0.8284, 0.0122], ["Se", 0.8083, 0.829, 0.1466], ["W", 0.307, 0.4928, 0.0794], ["Se", 0.9761, 0.1626, 0.0131], ["Se", 0.9732, 0.1592, 0.1471], ["W", 0.4738, 0.8285, 0.0775], ["Se", 0.1413, 0.4942, 0.0129], ["Se", 0.1438, 0.4949, 0.147], ["W", 0.4749, 0.3285, 0.0808], ["Se", 0.1423, 0.9954, 0.0136], ["Se", 0.1413, 0.9956, 0.1471], ["W", 0.6446, 0.6619, 0.0793], ["Se", 0.3091, 0.3272, 0.0131], ["Se", 0.3081, 0.3285, 0.1474], ["W", 0.8086, 0.9944, 0.0792], ["Se", 0.4757, 0.6599, 0.012], ["Se", 0.4756, 0.6613, 0.1436], ["W", 0.639, 0.1618, 0.0796], ["Se", 0.3064, 0.8283, 0.012], ["Se", 0.3098, 0.8271, 0.1465], ["W", 0.8087, 0.4967, 0.081], ["Se", 0.4732, 0.1615, 0.0134], ["Se", 0.4739, 0.161, 0.1477], ["W", 0.9751, 0.8289, 0.0802], ["Se", 0.6426, 0.4934, 0.0133], ["Se", 0.6416, 0.4958, 0.1477], ["W", 0.977, 0.3282, 0.0808], ["Se", 0.6425, 0.9973, 0.0118], ["Se", 0.6402, 0.995, 0.1437], ["O", 0.0462, 0.4077, 0.5499], ["Ho", 0.7987, 0.4023, 0.2757], ["Sc", 0.9813, 0.2246, 0.5814], ["O", 0.858, 0.1799, 0.3159], ["O", 0.8664, 0.8354, 0.5464], ["Sc", 0.5829, 0.3225, 0.525], ["Sc", 0.4211, 0.7817, 0.6258], ["N", 0.477, 0.8348, 0.7053], ["Sc", 0.281, 0.4018, 0.6641], ["O", 0.7915, 0.184, 0.6771], ["O", 0.8482, 0.4201, 0.3622], ["Sc", 0.6523, 0.5171, 0.7484], ["O", 0.7833, 0.9044, 0.3513], ["Sc", 0.3286, 0.673, 0.4647], ["N", 0.3454, 0.1732, 0.8117], ["Sc", 0.679, 0.2497, 0.4186], ["O", 0.3563, 0.3942, 0.5926], ["O", 0.0394, 0.8899, 0.7494], ["Sc", 0.1403, 0.6022, 0.5873], ["O", 0.0891, 0.3121, 0.3943], ["N", 0.7387, 0.4528, 0.4668], ["Sc", 0.0028, 0.7093, 0.7171], ["N", 0.7235, 0.5296, 0.2978], ["Sc", 0.4257, 0.8984, 0.3741], ["N", 0.6203, 0.6202, 0.3752], ["O", 0.5945, 0.7742, 0.5952], ["O", 0.4029, 0.7483, 0.8127], ["O", 0.3721, 0.401, 0.3615], ["Sc", 0.777, 0.5482, 0.3884], ["O", 0.0877, 0.1811, 0.2754], ["O", 0.6229, 0.6499, 0.4802], ["Ho", 0.7379, 0.7613, 0.6529], ["Sc", 0.52, 0.3902, 0.6363], ["Ho", 0.0535, 0.8417, 0.5806], ["Sc", 0.5192, 0.3646, 0.3158], ["N", 0.1192, 0.0605, 0.3953], ["O", 0.9862, 0.5275, 0.6621], ["Ho", 0.8118, 0.3709, 0.7283], ["Sc", 0.1365, 0.5268, 0.7146], ["O", 0.6229, 0.233, 0.9042], ["O", 0.5399, 0.6633, 0.2729], ["N", 0.7095, 0.9654, 0.2476], ["O", 0.0805, 0.1996, 0.5209], ["Sc", 0.5272, 0.1929, 0.8383], ["Sc", 0.4884, 0.4514, 0.4334], ["O", 0.9891, 0.3582, 0.7482], ["Sc", 0.4796, 0.9574, 0.507], ["O", 0.9035, 0.7158, 0.6477], ["N", 0.9458, 0.7458, 0.4228], ["Sc", 0.1314, 0.3739, 0.4738], ["O", 0.3271, 0.0053, 0.3602], ["O", 0.1625, 0.7196, 0.3511], ["Ho", 0.4787, 0.5802, 0.5478], ["O", 0.5413, 0.1438, 0.4807], ["O", 0.6904, 0.4266, 0.6747], ["Ho", 0.065, 0.4906, 0.3649], ["N", 0.1643, 0.9565, 0.502], ["Ho", 0.8615, 0.1202, 0.4012], ["N", 0.9802, 0.6317, 0.5415], ["O", 0.1017, 0.1508, 0.7612], ["Sc", 0.8706, 0.9137, 0.7666], ["O", 0.4437, 0.7287, 0.3928], ["O", 0.5395, 0.5614, 0.6786], ["O", 0.5438, 0.1231, 0.6763], ["O", 0.2283, 0.8782, 0.8324], ["O", 0.9312, 0.8589, 0.2812], ["Sc", 0.9003, 0.4315, 0.5027], ["N", 0.4353, 0.8917, 0.2869], ["Sc", 0.6542, 0.7958, 0.4177], ["O", 0.8533, 0.5733, 0.7581], ["O", 0.1858, 0.0373, 0.6192], ["Sc", 0.358, 0.0153, 0.6327], ["Sc", 0.3722, 0.0562, 0.2825], ["Sc", 0.3111, 0.32, 0.7766], ["O", 0.325, 0.8565, 0.4532], ["Sc", 0.6543, 0.077, 0.3015], ["N", 0.6233, 0.0569, 0.384], ["Sc", 0.5312, 0.8183, 0.2377], ["Sc", 0.2233, 0.7406, 0.277], ["Sc", 0.8814, 0.0256, 0.2846], ["O", 0.0869, 0.2482, 0.6508], ["O", 0.3362, 0.2087, 0.2925], ["O", 0.7632, 0.3334, 0.5701], ["Ho", 0.2602, 0.1915, 0.5526], ["O", 0.2564, 0.5728, 0.6448], ["Sc", 0.7827, 0.6334, 0.5085], ["Sc", 0.999, 0.9438, 0.4604], ["O", 0.9126, 0.974, 0.6847], ["Sc", 0.4349, 0.5931, 0.3403], ["O", 0.4971, 0.4897, 0.7928], ["O", 0.5628, 0.8499, 0.487], ["Sc", 0.9498, 0.1774, 0.7188], ["O", 0.2849, 0.9888, 0.7115], ["O", 0.4594, 0.2093, 0.5903], ["N", 0.4072, 0.2924, 0.4853], ["O", 0.3296, 0.6809, 0.5471], ["O", 0.2307, 0.8067, 0.6146], ["O", 0.9671, 0.9445, 0.8449], ["O", 0.509, 0.0461, 0.7837], ["Sc", 0.3387, 0.8577, 0.7637], ["Sc", 0.0998, 0.7375, 0.4672], ["Sc", 0.6732, 0.1561, 0.6114], ["O", 0.2759, 0.4722, 0.74], ["O", 0.1882, 0.8906, 0.2656], ["Sc", 0.1327, 0.0608, 0.6945], ["Sc", 0.7211, 0.7096, 0.3042], ["Ho", 0.4815, 0.657, 0.7537], ["O", 0.5917, 0.2173, 0.2832], ["O", 0.7903, 0.0363, 0.7651], ["O", 0.0277, 0.5363, 0.2653], ["Sc", 0.7329, 0.9061, 0.5341], ["O", 0.253, 0.5552, 0.3005], ["Sc", 0.4434, 0.1716, 0.7342], ["Ho", 0.3262, 0.0947, 0.4394], ["Sc", 0.1918, 0.2282, 0.3479], ["O", 0.8537, 0.2685, 0.4545], ["Ho", 0.0874, 0.875, 0.3472], ["O", 0.7153, 0.735, 0.7454], ["O", 0.5624, 0.3309, 0.387], ["O", 0.1596, 0.6931, 0.7455], ["O", 0.4968, 0.9747, 0.5879], ["N", 0.1171, 0.5562, 0.4525], ["O", 0.8223, 0.9546, 0.459], ["Sc", 0.8264, 0.5198, 0.6129], ["N", 0.6553, 0.5185, 0.5726], ["O", 0.6261, 0.3208, 0.7759], ["Sc", 0.1586, 0.007, 0.8125], ["N", 0.3551, 0.2764, 0.6991], ["Sc", 0.6262, 0.0251, 0.7271], ["O", 0.3366, 0.498, 0.4715], ["O", 0.7863, 0.082, 0.5707], ["H", 0.0542, 0.4896, 0.2399], ["H", 0.1524, 0.1734, 0.2528], ["H", 0.9788, 0.8505, 0.2506], ["H", 0.2369, 0.4957, 0.2705], ["H", 0.159, 0.7868, 0.8401], ["H", 0.6953, 0.2651, 0.9296], ["H", 0.9436, 0.9849, 0.8737], ["H", 0.3834, 0.7387, 0.8505]]}, "structure_after_r2scan": {"lattice_angstrom": [[11.424, 0.0, 0.0], [-5.712, 9.894, 0.0], [0.0, 0.0, 24.861]], "sites_fractional": [["W", 0.0767, 0.5919, 0.0792], ["Se", 0.7469, 0.2595, 0.0137], ["Se", 0.7449, 0.2591, 0.1473], ["W", 0.2451, 0.9257, 0.079], ["Se", 0.9101, 0.5913, 0.0118], ["Se", 0.9108, 0.5935, 0.1467], ["W", 0.0778, 0.0929, 0.0785], ["Se", 0.7449, 0.7578, 0.0107], ["Se", 0.7443, 0.7595, 0.1461], ["W", 0.2453, 0.4255, 0.0786], ["Se", 0.9122, 0.0934, 0.0111], ["Se", 0.9099, 0.0883, 0.1467], ["W", 0.4079, 0.7564, 0.0761], ["Se", 0.0767, 0.4243, 0.0124], ["Se", 0.0793, 0.4252, 0.1461], ["W", 0.4109, 0.2584, 0.0789], ["Se", 0.0784, 0.9258, 0.0117], ["Se", 0.0779, 0.9261, 0.1458], ["W", 0.5784, 0.5926, 0.0785], ["Se", 0.245, 0.2588, 0.0114], ["Se", 0.2445, 0.2592, 0.1461], ["W", 0.7466, 0.9253, 0.0776], ["Se", 0.4111, 0.5902, 0.0104], ["Se", 0.4115, 0.594, 0.1452], ["W", 0.5762, 0.0942, 0.0788], ["Se", 0.2409, 0.758, 0.0107], ["Se", 0.2455, 0.7582, 0.1458], ["W", 0.7446, 0.4262, 0.0795], ["Se", 0.4107, 0.0924, 0.0112], ["Se", 0.4099, 0.0922, 0.1469], ["W", 0.9104, 0.7585, 0.0787], ["Se", 0.5785, 0.425, 0.0117], ["Se", 0.5769, 0.426, 0.1465], ["W", 0.9117, 0.2568, 0.0802], ["Se", 0.5781, 0.9277, 0.0107], ["Se", 0.5765, 0.9246, 0.1413], ["O", 0.0639, 0.424, 0.5508], ["Ho", 0.8144, 0.42, 0.278], ["Sc", 0.0036, 0.2434, 0.5843], ["O", 0.8706, 0.1963, 0.3143], ["O", 0.8891, 0.8577, 0.5454], ["Sc", 0.5996, 0.3371, 0.5258], ["Sc", 0.4433, 0.7995, 0.6263], ["N", 0.4976, 0.8602, 0.7046], ["Sc", 0.3066, 0.4321, 0.6624], ["O", 0.8181, 0.204, 0.6757], ["O", 0.8609, 0.4409, 0.3623], ["Sc", 0.6857, 0.5354, 0.758], ["O", 0.7939, 0.9243, 0.3504], ["Sc", 0.3473, 0.6898, 0.4652], ["N", 0.3667, 0.1943, 0.8119], ["Sc", 0.6932, 0.2698, 0.4187], ["O", 0.3713, 0.4078, 0.5903], ["O", 0.0616, 0.909, 0.7471], ["Sc", 0.164, 0.6244, 0.5852], ["O", 0.1005, 0.3254, 0.3957], ["N", 0.7528, 0.472, 0.4678], ["Sc", 0.0217, 0.7252, 0.7176], ["N", 0.7342, 0.5443, 0.2948], ["Sc", 0.4457, 0.9184, 0.3763], ["N", 0.6371, 0.6368, 0.375], ["O", 0.6173, 0.7977, 0.5927], ["O", 0.4215, 0.761, 0.8095], ["O", 0.387, 0.4154, 0.3633], ["Sc", 0.7929, 0.5699, 0.3903], ["O", 0.0993, 0.1896, 0.2774], ["O", 0.6395, 0.6677, 0.481], ["Ho", 0.7406, 0.7464, 0.6456], ["Sc", 0.5354, 0.4085, 0.6377], ["Ho", 0.0751, 0.8624, 0.5815], ["Sc", 0.5315, 0.3793, 0.3159], ["N", 0.1393, 0.079, 0.3977], ["O", 0.9948, 0.5397, 0.666], ["Ho", 0.8292, 0.3864, 0.7253], ["Sc", 0.1517, 0.5428, 0.716], ["O", 0.6128, 0.2551, 0.913], ["O", 0.5487, 0.6735, 0.2733], ["N", 0.7195, 0.9821, 0.2443], ["O", 0.0998, 0.215, 0.5227], ["Sc", 0.5397, 0.2055, 0.8392], ["Sc", 0.5053, 0.4667, 0.4349], ["O", 0.0028, 0.3751, 0.7502], ["Sc", 0.4937, 0.9728, 0.5092], ["O", 0.9299, 0.7376, 0.6471], ["N", 0.9594, 0.7652, 0.4255], ["Sc", 0.1487, 0.3878, 0.4758], ["O", 0.339, 0.0178, 0.3616], ["O", 0.1625, 0.7312, 0.3546], ["Ho", 0.497, 0.5982, 0.5489], ["O", 0.5609, 0.161, 0.4829], ["O", 0.7091, 0.4691, 0.6802], ["Ho", 0.0737, 0.5034, 0.3703], ["N", 0.1845, 0.9744, 0.5024], ["Ho", 0.8712, 0.1375, 0.4004], ["N", 0.998, 0.6504, 0.5425], ["O", 0.1285, 0.1727, 0.7625], ["Sc", 0.8861, 0.9233, 0.7598], ["O", 0.4627, 0.7475, 0.3932], ["O", 0.5244, 0.5858, 0.667], ["O", 0.5766, 0.1579, 0.6781], ["O", 0.2462, 0.8999, 0.8314], ["O", 0.9432, 0.8745, 0.2826], ["Sc", 0.9179, 0.4499, 0.5039], ["N", 0.4468, 0.9049, 0.2885], ["Sc", 0.6718, 0.8132, 0.4181], ["O", 0.8821, 0.5892, 0.7638], ["O", 0.2106, 0.0566, 0.619], ["Sc", 0.38, 0.0348, 0.6343], ["Sc", 0.3825, 0.0694, 0.2843], ["Sc", 0.3322, 0.343, 0.7759], ["O", 0.3424, 0.8733, 0.4539], ["Sc", 0.6683, 0.0969, 0.2999], ["N", 0.6408, 0.0792, 0.3829], ["Sc", 0.5402, 0.8292, 0.2412], ["Sc", 0.2278, 0.7506, 0.2817], ["Sc", 0.892, 0.0403, 0.2842], ["O", 0.1111, 0.2704, 0.6529], ["O", 0.3479, 0.2229, 0.2921], ["O", 0.7812, 0.356, 0.5718], ["Ho", 0.28, 0.2088, 0.5534], ["O", 0.269, 0.5931, 0.6453], ["Sc", 0.8025, 0.6567, 0.5092], ["Sc", 0.0169, 0.9653, 0.4632], ["O", 0.9435, 0.0021, 0.6841], ["Sc", 0.4479, 0.6069, 0.3422], ["O", 0.5187, 0.5145, 0.792], ["O", 0.5823, 0.8731, 0.4863], ["Sc", 0.9724, 0.1966, 0.7198], ["O", 0.3115, 0.0127, 0.7123], ["O", 0.4809, 0.2313, 0.5918], ["N", 0.426, 0.3077, 0.486], ["O", 0.3527, 0.7011, 0.5474], ["O", 0.2508, 0.827, 0.6135], ["O", 0.9778, 0.9586, 0.8402], ["O", 0.5303, 0.0655, 0.7847], ["Sc", 0.3592, 0.8777, 0.7638], ["Sc", 0.1182, 0.7581, 0.4671], ["Sc", 0.6962, 0.1747, 0.6109], ["O", 0.295, 0.4924, 0.7401], ["O", 0.1981, 0.9036, 0.2674], ["Sc", 0.1548, 0.0846, 0.6933], ["Sc", 0.7327, 0.7227, 0.303], ["Ho", 0.5018, 0.6741, 0.7487], ["O", 0.6052, 0.2344, 0.2818], ["O", 0.81, 0.0495, 0.7636], ["O", 0.0407, 0.5548, 0.2627], ["Sc", 0.7533, 0.9282, 0.534], ["O", 0.2569, 0.5654, 0.308], ["Sc", 0.4671, 0.195, 0.7348], ["Ho", 0.3417, 0.1092, 0.4407], ["Sc", 0.2049, 0.2457, 0.3507], ["O", 0.8724, 0.2934, 0.452], ["Ho", 0.0995, 0.8941, 0.3494], ["O", 0.7305, 0.7407, 0.7374], ["O", 0.5769, 0.347, 0.3869], ["O", 0.1818, 0.7145, 0.7439], ["O", 0.5177, 0.9949, 0.59], ["N", 0.1341, 0.5732, 0.4551], ["O", 0.8404, 0.9761, 0.4579], ["Sc", 0.8496, 0.5429, 0.6138], ["N", 0.6792, 0.5529, 0.5774], ["O", 0.6509, 0.3391, 0.7796], ["Sc", 0.174, 0.0288, 0.8108], ["N", 0.3792, 0.3, 0.6993], ["Sc", 0.6487, 0.0465, 0.7274], ["O", 0.3544, 0.5148, 0.4723], ["O", 0.8086, 0.1053, 0.5695], ["H", 0.0668, 0.5069, 0.2378], ["H", 0.1707, 0.1823, 0.2592], ["H", 0.9958, 0.8669, 0.2534], ["H", 0.2274, 0.494, 0.2815], ["H", 0.1752, 0.808, 0.8377], ["H", 0.7099, 0.3028, 0.9149], ["H", 0.9479, 0.004, 0.8644], ["H", 0.3807, 0.7255, 0.8439]]}, "definitions": "The barrier for holes is the channel's valence edge less the insulator's, and that for electrons is the insulator's conduction edge less the channel's. By our own rule, the glass's valence edge passes over one filled level for every 20 anions, which in oxides usually puts it 0.2 to 0.7 eV under the highest, and with nitrogen can put it further. Its conduction edge passes over up to as many empty levels that are spread over fewer than ten atoms.", "run_times": ["r²SCAN and HSE06 on the channel in our DFT code, 2 runs (3 to 12 atoms): 24 to 45 s each on 16 vCPUs (AMD EPYC, Intel Xeon).", "melt, quench and vibrations of the glass with PET-MAD, 6 runs (106 atoms): 2,029 to 2,406 s each on 4 vCPUs (AMD EPYC).", "r²SCAN relaxation of the glass in our DFT code, 6 runs (106 atoms): 216 to 1,196 s each on 16 vCPUs (AMD EPYC, Intel Xeon).", "levels of the glass in our DFT code, once with HSE06 and twice with dielectric-dependent PBE0, 6 runs (106 atoms): 260 to 444 s each on 16 vCPUs (AMD EPYC).", "melt and quench of the film with PET-MAD, 16 runs (139 atoms): 805 to 3,148 s each on 4 vCPUs (AMD EPYC, Intel Xeon).", "relaxation of the sheet on the film with PET-MAD and D3, 16 runs (175 atoms): 411 to 931 s each on 4 vCPUs (AMD EPYC).", "r²SCAN+rVV10 relaxation of the stack in our DFT code, 16 runs (175 atoms): 119 to 485 s each on 16 vCPUs (AMD EPYC, Intel Xeon)."]}